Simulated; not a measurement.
{"formula": "YWN3", "space_group": "P2_1/m", "property": "point defect", "of": {"defect": "interstitial Y"}, "method": {"name": "r²SCAN supercell at one k-point, searched from several starting structures in PBEsol, corrected for its size, and set against HSE06's band edges", "program": "VASP 6.6.1, with our DFT code for the band edges and the permittivity, and pydefect 0.10.1 for the correction"}, "notes": ["Charges from +3 to −1 were calculated, in a supercell of 80 atoms whose images lie 10.9 Å apart. There, at one mean-value k-point, away from Γ, VASP relaxed 18 defect structures with PBEsol, and then, with r²SCAN, the best at each charge that the defect held. A relaxation stops, often at its first step in the second functional, once it is predicted to gain under 4 meV more in the first or 8 meV in the second, and that gain is counted. One that runs out of steps may have up to 50 meV left. The size correction (after Kumagai and Oba) uses a static permittivity of 13 to 24 by axis.", "The remaining notes are on the crystal's structure and ground state.", "The gap in r²SCAN is typically 20 to 30% too narrow, by our tests."], "caution": "Some of these results are doubtful; see the notes after them.", "values": {"host_band_gap_eV": 2.39, "stable_charges": [3, 2, 1, 0], "transition_levels": [{"charges": "+3/+2", "above_valence_band_eV": 1.75, "below_conduction_band_eV": 0.64}, {"charges": "+2/+1", "above_valence_band_eV": 2.07, "below_conduction_band_eV": 0.31}, {"charges": "+1/0", "above_valence_band_eV": 2.08, "below_conduction_band_eV": 0.31}], "formation_energy_with_fermi_level_at_valence_band_top_eV": {"+3": -2.22, "+2": -0.47, "+1": 1.6, "0": 3.68}, "formation_energy_with_fermi_level_in_mid_gap_eV": 1.35, "growth_for_these_energies": {"chemical_potentials_from_elements_at_0_K_eV": {"Y": -2.91}, "in_equilibrium_with": ["elemental W", "solid YN from the Materials Project"]}, "unpaired_electrons": {"+3": 0, "+2": 1, "+1": null, "0": 1}, "capture_of_a_carrier": {"charge_before": 2, "captures": "hole", "zero_phonon_line_eV": 1.75, "relaxation_energy_eV": 0.22, "mean_phonon_energy_meV": null, "huang_rhys_factor": null, "classical_barrier_to_nonradiative_capture_eV": null, "emission_peak_if_radiative_eV": 1.53, "emission_width_at_300_K_eV": 0.25}}, "structure": {"cell": {"a": 5.714, "b": 3.633, "c": 7.924, "beta": 108.28}, "sites": [["Y", "2e", 0.2015, 0.25, 0.3998], ["W", "2e", 0.3847, 0.25, 0.8197], ["N", "2e", 0.0728, 0.25, 0.6539], ["N", "2e", 0.5612, 0.25, 0.6637], ["N", "2e", 0.6324, 0.25, 0.0904]], "relaxed_in": "r²SCAN", "starting_structure": "a calculated one from the Materials Project"}, "ground_state": {"method": "r²SCAN", "program": "our DFT code", "energy_above_hull_meV_per_atom": 36, "magnetic_order": "none"}, "notes_on_the_results": {"notes": ["Aligned by the mean electrostatic potential, HSE06's valence-band top lies 0.42 eV below r²SCAN's, and its conduction-band bottom 0.27 eV above r²SCAN's, whose gap is 1.70 eV with the supercell's settings. These values leave out spin–orbit coupling, which hardly changes the ground state's gap. Unless it is said below, a deep level stays put while those edges move, so its depth changes by that edge's shift.", "At a charge of +3, it has 6 N at 2.27 to 2.70 Å, and one N atom has moved 0.8 Å towards it. At a charge of +2, with one unpaired electron and 40% of the atoms' spin on one Y, it has 5 N at 2.29 to 2.62 Å. At a charge of +1, with two unpaired electrons and 65% of the atoms' spin on one W and one Y, it has 5 N at 2.36 to 2.60 Å. At a charge of 0, with one unpaired electron and 41% of the atoms' spin on one W, it has 5 N at 2.21 to 2.57 Å, and one N atom has moved 1.0 Å towards it.", "By these energies the crystal can't form from N₂ at 1000 K and 1 bar (−1.03 eV for N), so the growth that needs the least of that gas is taken, whether or not it is the best. From its element at 0 K, whatever else that would form, it costs 2.91 eV less.", "At a charge of +2 the defect can capture a hole from the valence-band top, which frees 1.75 eV. The atoms then move, by 13.0 amu^½ Å in mass-weighted distance, and give 0.22 eV to phonons, so the emission peaks at 1.53 eV. Of that relaxation, 0.21 eV is the correction for the cell's size, mostly for the ions' polarisation beyond it. The motion and its forces are only those within the cell. They relax too little within the cell for the phonons' energy to be told from noise, but by a classical estimate the band is 0.25 eV wide at half its height at 300 K. As it came, that energy is 203 meV, for a Huang–Rhys factor of 1.1, which is only for information. The two states' parabolas cross 2.6 eV up, which is the classical barrier to capture without light. Any error in HSE06's gap passes into these energies. With so little relaxation the barrier can't be told from noise either. In our tests in GaN, this method's emission peaks were 0.15 to 0.9 eV too low.", "The spin isn't settled, since with no unpaired electrons the charge of +1 lies only about 0.02 eV higher than with two.", "These numbers aren't settled, and are only for information. With the Fermi level at the valence-band top, the formation energy came out at 7.12 eV at a charge of −1.", "With the Fermi level less than 0.74 eV above the valence-band top its energy is below zero, so it would form until it had pushed the Fermi level back.", "The charge +1 is stable by only 0.01 eV, which is within this method's error, so it may not be stable at all. Each charge's spin was chosen at a k-point that splits degenerate levels, and in PBEsol unless another came close there, so a higher one may be the true one. Only its likeliest places were calculated, so a lower one may have been missed. Only the nearest neighbours are listed, so longer bonds may be left out. Where Y has a partly filled d shell, its levels are less sure, since r²SCAN misplaces such a shell.", "The remaining notes are on the crystal's structure and ground state.", "The crystal lies 36 meV per atom above another structure of this formula, one from our own calculations in space group Pnma."], "on_the_method": {"known_error": "This sort of defect wasn't checked systematically, but donors' levels deeper than 0.1 eV were 0.4 eV from measured ones on average, and anion vacancies' 0.6 eV; formation energies were 0.5 eV off for Schottky and Frenkel pairs, nearly all in halides, and a like calculation of neutral oxygen vacancies was 0.8 eV off."}}, "run_times": {"this_property": ["Our DFT code, r²SCAN single point (10 atoms, 60 k-points): 7 s on 4 vCPUs (AMD EPYC).", "Our DFT code, HSE06 single point with band energies (10 atoms, 60 k-points, bands at 1 k-point): 62 s on 16 vCPUs (AMD EPYC).", "Our DFT code, r²SCAN single point with band energies (10 atoms, 120 k-points, bands at 4 k-points): 9 s on 4 vCPUs (AMD EPYC).", "Our DFT code, r²SCAN DFPT Γ-point phonons, permittivity and Born charges with their ground state (10 atoms, 96 k-points, further k-points of its own for the field's response): 36 s on 16 vCPUs (AMD EPYC).", "pydefect, finite-size charge corrections, 27 runs: 2 to 10 s each on 4 vCPUs, summing to 1.8 min.", "Its runs, timed or not, include those on the perfect crystal, and any on an element, but not those behind its hull of competing phases."]}}